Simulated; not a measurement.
{"formula": "Cu2MgO4", "space_group": "I4_1/a", "property": "point defect", "of": {"defect": "Cl on O's site"}, "method": {"name": "r²SCAN supercell at one k-point, searched from several starting structures in PBEsol, relaxed in VASP, given its energies by single points in our DFT code, corrected for its size, and set against HSE06's band edges", "program": "VASP 6.6.1 for the supercells' structures, with our DFT code for their energies, our DFT code for the band edges and the permittivity, and pydefect 0.10.1 for the correction", "known_error": "Twenty donors' levels were 0.15 eV from measured ones on average, but the seven deeper than 0.1 eV were 0.4 off and the worst 1.4; formation energies were 0.5 eV off for Schottky and Frenkel pairs, nearly all in halides, and a like calculation of neutral oxygen vacancies was 0.8 eV off. All those tests but the oxygen vacancies' had VASP's energies for the supercells, and not our DFT code's. The cells weren't relaxed again in our DFT code, which would usually change the energies only slightly."}, "notes": ["Charges from +1 to −1 were calculated, in a supercell of 84 atoms whose images lie 9.7 Å apart. There, at one mean-value k-point, away from Γ, VASP relaxed ten defect structures with PBEsol, and then, with r²SCAN, the best at each charge that the defect held. A relaxation stops, often at its first step in the second functional, once it is predicted to gain under 4 meV more in the first or 8 meV in the second, and that gain is counted. One that runs out of steps may have up to 50 meV left. The size correction (after Kumagai and Oba) uses a static permittivity of 11 to 24 by axis.", "Only the nearest neighbours are listed, so longer bonds may be left out.", "The remaining notes are on the crystal's structure and ground state.", "In our tests on oxides and fluorides of Cu or Ag that is beyond divalent, the gap in r²SCAN was typically 45 to 65% narrower than HSE06's, which may itself be too wide."], "caution": "Some of these results are doubtful; see the notes after them.", "values": {"host_band_gap_eV": 2.12, "stable_charges": [1, 0], "further_charges_may_be_stable": true, "transition_levels": [{"charges": "+1/0", "above_valence_band_eV": 2.0, "below_conduction_band_eV": 0.12, "kind": "shallow donor"}], "formation_energy_with_fermi_level_at_valence_band_top_eV": {"+1": 1.74, "0": 3.74}, "formation_energy_with_fermi_level_in_mid_gap_eV": 2.8, "growth_for_these_energies": {"chemical_potentials_from_elements_at_0_K_eV": {"Cl": -1.64, "O": 0.0}, "in_equilibrium_with": ["the phases into which the crystal would decompose, in its place", "solid Cu₃O₄ (structure by analogy)", "solid MgO from the Materials Project", "solid Cu₆MgO₈Cl (structure by analogy)"]}}, "structure": {"origin_choice": 2, "cell": {"a": 5.368, "c": 9.313}, "sites": [["Cu", "8c", 0, 0, 0], ["Mg", "4b", 0, 0.25, 0.625], ["O", "16f", 0.1569, 0.0468, 0.8272]], "relaxed_in": "r²SCAN", "starting_structure": "a calculated one from the Materials Project"}, "ground_state": {"method": "r²SCAN", "program": "our DFT code", "energy_above_hull_meV_per_atom": 12, "magnetic_order": "none"}, "notes_on_the_results": {"notes": ["Aligned by the mean electrostatic potential, HSE06's valence-band top lies 0.93 eV below r²SCAN's, and its conduction-band bottom 0.33 eV above r²SCAN's, whose gap is 0.86 eV with the supercell's settings. Unless it is said below, a deep level stays put while those edges move, so its depth changes by that edge's shift.", "The formation energies and levels are from single points in our DFT code with r²SCAN, at the same k-point, on the structures that VASP relaxed: the perfect cell's and the defect's at a charge of +1. The elements' energies are our DFT code's too, as the chemical potentials are. The structures, the spins, the orbitals that decide which states count and the band masses are VASP's. So are r²SCAN's own gap and band edges above.", "The level (+1/0) is shallow: no deeper state of its electron was found by a search that began in PBEsol, and a hydrogen-like model with a calculated band mass of 1.9 free-electron masses binds it by roughly 0.12 eV.", "At a charge of +1, it has 2 Cu at 2.12 Å, 2 Mg at 2.47 to 2.54 Å and 1 O at 2.56 Å, where O had 2 Cu at 1.83 Å, 2 Mg at 2.19 to 2.33 Å and 1 O at 2.46 Å.", "By these energies the crystal can't form from O₂ at 1000 K and 1 bar (−1.10 eV for O), so, of the growths that its competing phases allow, the one that needs the least of that gas is taken, whether or not it is the best. These energies put the crystal 10 meV per atom above its competing phases of other formulas, which is within the functional's error, so it is taken as level with them, which narrows the chemical potentials' range or fixes them.", "At a charge of −1 the extra electrons spread widely from each of the search's usual starting structures that settled in PBEsol, whose conduction band lies too low. So four distorted starting structures were relaxed again at a k-point where that band lies 0.20 eV higher. None gave a settled structure with those electrons localised in the gap. A DX centre isn't ruled out.", "The supercell's shape and volume were held, and the strain around this Cl reaches its images, so the formation energies may be too high or too low.", "The remaining notes are on the crystal's structure and ground state.", "The crystal's relaxation moved far from the starting structure."]}, "run_times": {"this_property": ["Our DFT code, r²SCAN single point, 3 runs: from 6 s (14 atoms, 75 k-points) to 20 s (84 atoms, 1 k-point) on 4 vCPUs, summing to 45 s.", "Our DFT code, HSE06 single point with band energies (14 atoms, 5×5×5 k-mesh, bands at 1 k-point): 52 s on 16 vCPUs (AMD EPYC).", "Our DFT code, r²SCAN single point with band energies (14 atoms, 128 k-points, bands at 4 k-points): 9 s on 4 vCPUs (AMD EPYC).", "Our DFT code, r²SCAN DFPT Γ-point phonons, permittivity and Born charges with their ground state (14 atoms, 6×6×6 k-mesh, further k-points of its own for the field's response): 41 s on 16 vCPUs (AMD EPYC).", "pydefect, finite-size charge corrections, 9 runs: 2 to 3 s each on 4 vCPUs (AMD EPYC), summing to 24 s.", "Its runs, timed or not, include those on the perfect crystal, and any on an element, but not those behind its hull of competing phases."]}}